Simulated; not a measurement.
{"material": "YNi₃ on AlAs(001)", "family": "metallic compounds on III–V and II–VI semiconductors", "design": {"semiconductor": "AlAs", "face": "(001)", "contact": "YNi3"}, "name": "YNi₃ on AlAs(001)", "semiconductor": "AlAs", "semiconductor_face": "(001)", "contact": "YNi3", "contact_structure": "relaxed from COD 2310248", "contact_space_group": "R-3m", "spin": "none, so any magnetic order is left out", "terminating_element": null, "segregated_element": null, "method": "Periodic cells of alternating semiconductor and contact, each with two interfaces and its own orientation of the contact, which takes the strain. The learned potential PET-MAD chose each cell's endings and arrangement. Our DFT code then relaxed all but the semiconductor's middle in r²SCAN (PAW, 480 eV). A barrier joins r²SCAN's Fermi level to the bulk's HSE06 band edges through the electrostatic potential in that middle, with spin–orbit coupling in the valence edge. It and the interface energy are means of the cell's two interfaces. The interface energy is against the bulk semiconductor and the strained contact, whose strain energy is the learned potential's, at the chemical potentials given, which are in the middle of any range that is left free, and against the pure element for any added atoms. That with no reservoir has each cell at the potentials that favour it least, of those that the two crystals allow. A relaxation has settled once its forces are under 0.12 eV/Å and the next step promises under 0.03 eV, or once they are under 0.35 eV/Å and two steps have gained under 0.03 eV.", "check_against_measurements": {"summary": "This method failed its comparison with measurements on such contacts. Against 47 published barriers of cleanly laid contacts on III–V crystals, nearly all pure metals and two on an antimony-covered face, it was 0.30 eV off (root mean square), and 0.19 eV too low on average. The difference between two contacts on one crystal was 0.22 eV off, which is worse than the 0.17 eV of predicting none, though the difference between two semiconductors under one metal did beat that. These compounds, the ordered alloys and interface energies are unchecked. So these values are this method's, and aren't known to be a real contact's.", "properties": {}}, "notes": ["arsenic's chemical potential is against its layers as r²SCAN relaxed them, which lie much further apart than in grey arsenic", "every interface is clean and at 0 K; the search lets the outer 3 to 4 Å of each crystal mix, which for a reactive metal can take up most or all of the contact, as that may be only 11 Å thick", "the search is short and can miss the lowest arrangement, and the barriers have no image lowering or band bending", "the k-mesh is shifted to leave out the zone's centre, so states at a band's very edge aren't sampled; a negative barrier means that the Fermi level lies in the band, and its size is rough", "VASP supplied the band edges' small steps from the k-mesh to the true extrema, and the spin–orbit shift"], "caution": "Some of these results are doubtful; see the notes after them.", "electron_barrier_eV": 0.44, "hole_barrier_eV": 1.55, "hse06_band_gap_eV": 1.99, "interface_energy_J_per_m2": 0.04, "interface_energy_with_no_reservoir_J_per_m2": 0.85, "values_are": "means over the cells", "cells_without_a_result": 0, "barrier_standard_error_eV": 0.14, "barrier_standard_error_is": "from the 0.14 eV by which such a contact's cells usually scatter", "chemical_potentials_against_the_elements_eV": {"Al": -0.63, "As": -0.63, "Y": -0.72, "Ni": -0.24}, "cells": [{"contact_face": "(0001)", "contact_strains_percent": [-2.3, -6.0], "area_angstrom2": 96.7, "formula": "Al48As56Ni94Y38", "electron_barrier_eV": 0.44, "hole_barrier_eV": 1.55, "interface_energy_J_per_m2": 0.04, "rough_electron_barriers_at_the_semiconductors_upper_and_lower_faces_from_the_field_in_its_middle_eV": [0.55, 0.33], "k_mesh": [4, 2, 1], "largest_force_eV_per_angstrom": 0.053, "relaxation_settled": true, "thickest_mixed_layer_angstrom": 2.6, "contact_atoms": 132, "contact_atoms_over_3.6_angstrom_from_the_semiconductors": 103, "structure_from_the_learned_potential": {"lattice_angstrom": [[-8.028, 0.0, 0.0], [-4.014, -12.041, 0.0], [0.656, -0.969, 44.13]], "species": ["Ni", "Ni", "Ni", "Ni", "Ni", "Ni", "Ni", "Ni", "Ni", "Ni", "Ni", "Ni", "Ni", "Ni", "Ni", "Y", "Y", "Y", "Y", "Y", "Ni", "As", "Ni", "Ni", "Ni", "Ni", "Y", "Y", "As", "As", "As", "As", "Y", "As", "Y", "As", "Y", "As", "Al", "Al", "Al", "Al", "Al", "Al", "As", "As", "As", "As", "As", "As", "Al", "Al", "Al", "Al", "Al", "Al", "As", "As", "As", "As", "As", "As", "Al", "Al", "Al", "Al", "Al", "Al", "As", "As", "As", "As", "As", "As", "Al", "Al", "Al", "Al", "Al", "Al", "As", "As", "As", "As", "As", "As", "Al", "Al", "Al", "Al", "Al", "Al", "As", "As", "As", "As", "As", "As", "Al", "Al", "Al", "Al", "Al", "Al", "As", "As", "As", "As", "As", "As", "Al", "Al", "Al", "Al", "Al", "Al", "As", "As", "As", "As", "As", "As", "Al", "Al", "Al", "Al", "Al", "Al", "As", "As", "As", "As", "As", "As", "Y", "Y", "Y", "Y", "Ni", "Ni", "Ni", "Y", "Y", "Y", "Y", "Ni", "Ni", "Ni", "Ni", "Ni", "Ni", "Ni", "Ni", "Ni", "Ni", "Ni", "Ni", "Ni", "Ni", "Ni", "Ni", "Ni", "Ni", "Ni", "Ni", "Ni", "Y", "Y", "Y", "Y", "Y", "Ni", "Ni", "Ni", "Ni", "Ni", "Ni", "Ni", "Ni", "Ni", "Ni", "Ni", "Ni", "Ni", "Ni", "Ni", "Ni", "Ni", "Ni", "Ni", "Ni", "Y", "Y", "Y", "Y", "Y", "Ni", "Ni", "Ni", "Ni", "Ni", "Y", "Y", "Y", "Y", "Y", "Ni", "Ni", "Ni", "Ni", "Ni", "Ni", "Ni", "Ni", "Ni", "Ni", "Ni", "Ni", "Ni", "Ni", "Ni", "Ni", "Ni", "Ni", "Ni", "Ni", "Y", "Y", "Y", "Y", "Y", "Ni", "Ni", "Ni", "Ni", "Ni"], "cartesian_positions_angstrom": [[-10.224, -6.989, -16.371], [-2.182, -2.168, -16.295], [-6.189, -11.767, -16.29], [-2.202, -4.551, -16.244], [-4.2, -5.732, -16.233], [-10.138, -9.38, -16.176], [-6.243, -6.954, -16.167], [-4.187, -10.531, -16.183], [-10.185, -11.838, -16.185], [-6.238, -4.556, -16.175], [-4.172, -0.991, -16.203], [-6.208, -2.184, -16.153], [-8.205, -3.391, -16.131], [-6.155, -9.327, -16.057], [-8.189, -8.192, -15.974], [-0.359, -0.908, -14.746], [-4.084, -3.302, -14.668], [-3.997, -7.925, -14.621], [-7.996, -10.777, -14.592], [-8.732, -5.913, -14.494], [-5.696, -5.737, -14.27], [-10.819, -10.604, -14.223], [-1.502, -3.33, -14.136], [-5.58, -1.011, -14.076], [-5.244, -10.383, -13.919], [-9.48, -8.58, -13.733], [-6.861, -3.641, -13.035], [-6.795, -8.061, -12.907], [-2.438, -6.902, -12.22], [-4.766, -6.002, -12.212], [-0.899, -2.003, -12.214], [-4.829, -2.01, -11.899], [-2.745, -0.088, -11.668], [-4.789, -9.867, -11.649], [-10.759, -11.942, -11.656], [-8.508, -9.925, -11.557], [-2.684, -4.079, -11.573], [-7.881, -5.733, -11.346], [-10.606, -8.915, -10.778], [-5.93, -5.969, -9.992], [-6.457, -9.827, -9.842], [-0.864, -1.993, -9.72], [-9.56, -6.189, -9.706], [-6.308, -2.055, -9.576], [-10.033, -11.853, -8.68], [-2.07, 0.005, -8.67], [-1.968, -3.993, -8.624], [-6.072, -7.906, -8.468], [-10.111, -8.157, -8.472], [-5.829, -4.106, -8.431], [-12.002, -12.007, -7.212], [-4.083, -0.017, -7.197], [-7.948, -4.029, -7.118], [-8.069, -8.056, -7.042], [-4.066, -8.028, -7.035], [-3.885, -3.984, -7.013], [-8.05, -6.022, -5.688], [-8.033, -1.984, -5.748], [-3.996, -6.016, -5.668], [-4.006, -1.963, -5.689], [-8.018, -10.084, -5.701], [-4.026, -10.058, -5.694], [-6.021, -10.034, -4.257], [-6.021, -6.021, -4.257], [-10.034, -10.034, -4.257], [-2.007, -6.021, -4.257], [-2.007, -2.007, -4.257], [-6.021, -2.007, -4.257], [-6.021, -8.028, -2.838], [-6.021, -4.014, -2.838], [-10.034, -8.028, -2.838], [-2.007, -4.014, -2.838], [-2.007, 0.0, -2.838], [-6.021, 0.0, -2.838], [-4.014, -12.041, -1.419], [-4.014, -8.028, -1.419], [-8.028, -12.041, -1.419], [-8.028, -8.028, -1.419], [-8.028, -4.014, -1.419], [-4.014, -4.014, -1.419], [-4.014, -10.034, 0.0], [-4.014, -6.021, 0.0], [-8.028, -10.034, 0.0], [-8.028, -6.021, 0.0], [-8.028, -2.007, 0.0], [-4.014, -2.007, 0.0], [-6.021, -2.007, 1.419], [-10.034, -10.034, 1.419], [-2.007, -2.007, 1.419], [-6.021, -10.034, 1.419], [-6.021, -6.021, 1.419], [-2.007, -6.021, 1.419], [-10.034, -12.041, 2.838], [-10.034, -8.028, 2.838], [-6.021, -12.041, 2.838], [-6.021, -8.028, 2.838], [-6.021, -4.014, 2.838], [-2.007, -4.014, 2.838], [-4.014, -4.014, 4.257], [-8.028, -12.041, 4.257], [-8.028, -4.014, 4.257], [-4.014, -12.041, 4.257], [-4.014, -8.028, 4.257], [-8.028, -8.028, 4.257], [-4.019, -2.005, 5.697], [-8.043, -10.047, 5.677], [-8.008, -1.998, 5.684], [-4.001, -10.043, 5.698], [-4.023, -6.019, 5.706], [-8.025, -6.014, 5.686], [-6.036, -10.016, 7.058], [-1.99, -2.051, 7.068], [-10.026, -6.0, 7.092], [-6.037, -5.993, 7.12], [-10.022, -10.076, 7.12], [-6.021, -1.987, 7.128], [-1.98, -0.012, 8.454], [-10.003, -8.041, 8.484], [-6.094, -8.042, 8.511], [-6.057, -3.971, 8.552], [-1.994, -4.01, 8.556], [-5.955, -0.005, 8.648], [-4.013, -8.023, 9.788], [-4.025, -3.923, 9.925], [-0.063, -0.03, 9.928], [-8.084, -8.094, 9.994], [-3.828, -0.067, 10.015], [-8.042, -3.965, 10.023], [-4.215, -6.021, 11.18], [-3.989, -9.981, 11.382], [-8.154, -6.033, 11.472], [-7.853, -10.1, 11.52], [-8.147, -1.955, 11.519], [-3.909, -2.038, 11.562], [-10.095, -11.898, 12.26], [-5.858, -8.116, 12.552], [-5.898, -4.499, 12.881], [-2.458, -6.936, 13.073], [-3.445, -9.435, 13.577], [-7.364, -1.868, 13.661], [-7.625, -6.482, 13.682], [-5.318, -11.731, 13.781], [-9.259, -3.827, 13.776], [-8.675, -9.382, 14.177], [-4.52, -1.882, 14.301], [-4.882, -6.687, 14.69], [-4.869, -9.148, 15.44], [-4.802, -4.356, 15.536], [-2.848, -5.539, 15.508], [-6.822, -7.904, 15.523], [-6.806, -3.116, 15.573], [-6.821, -0.69, 15.586], [-2.865, -7.975, 15.56], [-0.803, -1.892, 15.614], [-8.818, -11.576, 15.644], [-8.881, -6.734, 15.605], [-6.848, -5.477, 15.607], [-10.88, -10.409, 15.612], [-6.802, -10.37, 15.714], [-2.775, -0.7, 15.822], [-2.797, -3.137, 15.813], [-10.141, -11.564, 17.639], [-6.15, -9.113, 17.604], [-10.201, -6.7, 17.592], [-6.099, -4.297, 17.6], [-2.053, -1.929, 17.712], [-4.799, -1.922, 17.673], [-4.821, -11.54, 17.537], [-8.878, -9.115, 17.584], [-4.85, -6.749, 17.499], [-8.81, -4.337, 17.491], [-3.554, -9.176, 17.592], [-7.535, -6.753, 17.61], [-3.516, -4.386, 17.667], [-7.492, -1.9, 17.629], [-7.558, -11.507, 17.704], [-10.856, -10.345, 19.614], [-6.845, -7.936, 19.612], [-2.825, -5.541, 19.635], [-6.828, -3.123, 19.614], [-2.818, -0.71, 19.658], [-6.832, -0.708, 19.639], [-6.839, -10.329, 19.644], [-2.832, -7.94, 19.581], [-6.838, -5.525, 19.579], [-2.818, -3.128, 19.65], [-8.845, -11.545, 19.711], [-4.834, -9.139, 19.641], [-8.85, -6.736, 19.631], [-4.826, -4.326, 19.675], [-0.793, -1.916, 19.7], [-4.836, -1.918, 21.079], [-4.834, -11.537, 21.047], [-8.859, -9.132, 21.046], [-4.842, -6.741, 21.013], [-8.838, -4.341, 21.024], [-10.206, -11.544, 21.795], [-6.181, -9.133, 21.778], [-10.197, -6.745, 21.767], [-6.185, -4.335, 21.766], [-2.165, -1.919, 21.786], [-3.525, -9.135, 22.51], [-7.524, -6.742, 22.508], [-3.518, -4.339, 22.489], [-7.537, -1.916, 22.499], [-7.531, -11.539, 22.514], [-11.555, -11.544, 23.903], [-7.534, -9.142, 23.897], [-3.537, -6.736, 23.875], [-7.54, -4.328, 23.868], [-3.533, -1.918, 23.88], [-5.533, -0.712, 23.939], [-5.532, -10.333, 23.937], [-9.541, -7.943, 23.938], [-5.536, -5.528, 23.93], [-1.517, -3.121, 23.913], [-9.544, -10.348, 23.928], [-5.537, -7.946, 23.964], [-9.542, -5.532, 23.896], [-5.534, -3.127, 23.915], [-1.516, -0.704, 23.929], [-4.86, -1.946, 25.924], [-4.838, -11.483, 25.927], [-8.797, -9.215, 25.921], [-4.867, -6.725, 25.923], [-8.828, -4.34, 25.887], [-3.544, -4.322, 25.951], [-7.542, -1.893, 25.944], [-7.536, -11.585, 26.005], [-3.521, -9.122, 25.985], [-7.543, -6.756, 26.012], [-10.227, -11.534, 25.941], [-6.25, -9.187, 26.002], [-10.253, -6.686, 25.879], [-6.249, -4.314, 25.931], [-2.219, -1.923, 25.893]]}, "structure_relaxed_in_r2scan": {"lattice_angstrom": [[-8.028, 0.0, 0.0], [-4.014, -12.041, 0.0], [0.649, -0.975, 44.147]], "species": ["Ni", "Ni", "Ni", "Ni", "Ni", "Ni", "Ni", "Ni", "Ni", "Ni", "Ni", "Ni", "Ni", "Ni", "Ni", "Y", "Y", "Y", "Y", "Y", "Ni", "As", "Ni", "Ni", "Ni", "Ni", "Y", "Y", "As", "As", "As", "As", "Y", "As", "Y", "As", "Y", "As", "Al", "Al", "Al", "Al", "Al", "Al", "As", "As", "As", "As", "As", "As", "Al", "Al", "Al", "Al", "Al", "Al", "As", "As", "As", "As", "As", "As", "Al", "Al", "Al", "Al", "Al", "Al", "As", "As", "As", "As", "As", "As", "Al", "Al", "Al", "Al", "Al", "Al", "As", "As", "As", "As", "As", "As", "Al", "Al", "Al", "Al", "Al", "Al", "As", "As", "As", "As", "As", "As", "Al", "Al", "Al", "Al", "Al", "Al", "As", "As", "As", "As", "As", "As", "Al", "Al", "Al", "Al", "Al", "Al", "As", "As", "As", "As", "As", "As", "Al", "Al", "Al", "Al", "Al", "Al", "As", "As", "As", "As", "As", "As", "Y", "Y", "Y", "Y", "Ni", "Ni", "Ni", "Y", "Y", "Y", "Y", "Ni", "Ni", "Ni", "Ni", "Ni", "Ni", "Ni", "Ni", "Ni", "Ni", "Ni", "Ni", "Ni", "Ni", "Ni", "Ni", "Ni", "Ni", "Ni", "Ni", "Ni", "Y", "Y", "Y", "Y", "Y", "Ni", "Ni", "Ni", "Ni", "Ni", "Ni", "Ni", "Ni", "Ni", "Ni", "Ni", "Ni", "Ni", "Ni", "Ni", "Ni", "Ni", "Ni", "Ni", "Ni", "Y", "Y", "Y", "Y", "Y", "Ni", "Ni", "Ni", "Ni", "Ni", "Y", "Y", "Y", "Y", "Y", "Ni", "Ni", "Ni", "Ni", "Ni", "Ni", "Ni", "Ni", "Ni", "Ni", "Ni", "Ni", "Ni", "Ni", "Ni", "Ni", "Ni", "Ni", "Ni", "Ni", "Y", "Y", "Y", "Y", "Y", "Ni", "Ni", "Ni", "Ni", "Ni"], "cartesian_positions_angstrom": [[-10.226, -6.975, -16.379], [-2.181, -2.162, -16.306], [-6.194, -11.756, -16.29], [-2.2, -4.547, -16.24], [-4.204, -5.727, -16.226], [-10.136, -9.365, -16.165], [-6.25, -6.944, -16.157], [-4.197, -10.519, -16.17], [-10.184, -11.835, -16.182], [-6.249, -4.553, -16.16], [-4.168, -0.986, -16.189], [-6.214, -2.184, -16.149], [-8.208, -3.383, -16.127], [-6.156, -9.314, -16.058], [-8.192, -8.194, -15.943], [-0.373, -0.919, -14.743], [-4.088, -3.307, -14.677], [-3.983, -7.914, -14.607], [-7.995, -10.773, -14.565], [-8.714, -5.914, -14.484], [-5.676, -5.73, -14.256], [-10.837, -10.61, -14.241], [-1.498, -3.353, -14.122], [-5.576, -1.035, -14.051], [-5.246, -10.387, -13.88], [-9.491, -8.609, -13.667], [-6.858, -3.643, -13.033], [-6.804, -8.035, -12.888], [-2.432, -6.905, -12.218], [-4.772, -5.992, -12.188], [-0.885, -1.982, -12.189], [-4.821, -2.016, -11.891], [-2.734, -0.089, -11.643], [-4.799, -9.844, -11.628], [-10.758, -11.924, -11.692], [-8.505, -9.918, -11.521], [-2.642, -4.095, -11.615], [-7.89, -5.688, -11.316], [-10.613, -8.896, -10.804], [-5.933, -5.973, -9.997], [-6.468, -9.82, -9.829], [-0.837, -1.966, -9.71], [-9.599, -6.195, -9.721], [-6.256, -2.049, -9.602], [-10.029, -11.847, -8.656], [-2.063, 0.005, -8.636], [-1.976, -3.992, -8.62], [-6.073, -7.903, -8.453], [-10.11, -8.168, -8.469], [-5.85, -4.107, -8.429], [-11.999, -12.022, -7.216], [-4.081, -0.026, -7.197], [-7.964, -4.037, -7.134], [-8.075, -8.057, -7.048], [-4.059, -8.027, -7.042], [-3.896, -3.985, -7.032], [-8.047, -6.022, -5.676], [-8.035, -1.995, -5.731], [-3.997, -6.012, -5.658], [-4.006, -1.969, -5.674], [-8.02, -10.086, -5.688], [-4.025, -10.064, -5.684], [-6.021, -10.034, -4.257], [-6.021, -6.021, -4.257], [-10.034, -10.034, -4.257], [-2.007, -6.021, -4.257], [-2.007, -2.007, -4.257], [-6.021, -2.007, -4.257], [-6.021, -8.028, -2.838], [-6.021, -4.014, -2.838], [-10.034, -8.028, -2.838], [-2.007, -4.014, -2.838], [-2.007, 0.0, -2.838], [-6.021, 0.0, -2.838], [-4.014, -12.041, -1.419], [-4.014, -8.028, -1.419], [-8.028, -12.041, -1.419], [-8.028, -8.028, -1.419], [-8.028, -4.014, -1.419], [-4.014, -4.014, -1.419], [-4.014, -10.034, 0.0], [-4.014, -6.021, 0.0], [-8.028, -10.034, 0.0], [-8.028, -6.021, 0.0], [-8.028, -2.007, 0.0], [-4.014, -2.007, 0.0], [-6.021, -2.007, 1.419], [-10.034, -10.034, 1.419], [-2.007, -2.007, 1.419], [-6.021, -10.034, 1.419], [-6.021, -6.021, 1.419], [-2.007, -6.021, 1.419], [-10.034, -12.041, 2.838], [-10.034, -8.028, 2.838], [-6.021, -12.041, 2.838], [-6.021, -8.028, 2.838], [-6.021, -4.014, 2.838], [-2.007, -4.014, 2.838], [-4.014, -4.014, 4.257], [-8.028, -12.041, 4.257], [-8.028, -4.014, 4.257], [-4.014, -12.041, 4.257], [-4.014, -8.028, 4.257], [-8.028, -8.028, 4.257], [-4.015, -2.005, 5.683], [-8.04, -10.045, 5.659], [-8.007, -1.998, 5.668], [-3.998, -10.04, 5.682], [-4.021, -6.018, 5.688], [-8.029, -6.014, 5.668], [-6.033, -10.025, 7.061], [-1.986, -2.044, 7.08], [-10.027, -5.991, 7.1], [-6.038, -5.998, 7.115], [-10.018, -10.078, 7.122], [-6.02, -1.978, 7.128], [-1.972, -0.009, 8.453], [-10.003, -8.036, 8.46], [-6.099, -8.044, 8.485], [-6.065, -3.975, 8.514], [-1.992, -4.004, 8.553], [-5.948, -0.0, 8.624], [-4.014, -8.027, 9.768], [-4.046, -3.922, 9.913], [-0.05, -0.022, 9.934], [-8.092, -8.086, 9.993], [-3.827, -0.069, 10.016], [-8.03, -3.963, 10.032], [-4.245, -6.026, 11.129], [-3.97, -9.96, 11.362], [-8.165, -6.03, 11.457], [-7.855, -10.094, 11.482], [-8.132, -1.954, 11.503], [-3.934, -2.039, 11.526], [-10.106, -11.89, 12.297], [-5.862, -8.115, 12.55], [-5.882, -4.518, 12.926], [-2.468, -6.919, 13.065], [-3.445, -9.418, 13.543], [-7.363, -1.892, 13.635], [-7.64, -6.492, 13.664], [-5.258, -11.695, 13.837], [-9.217, -3.879, 13.804], [-8.678, -9.377, 14.176], [-4.514, -1.889, 14.305], [-4.876, -6.696, 14.707], [-4.87, -9.144, 15.409], [-4.804, -4.365, 15.548], [-2.854, -5.534, 15.477], [-6.826, -7.906, 15.511], [-6.817, -3.127, 15.573], [-6.824, -0.698, 15.564], [-2.858, -7.981, 15.528], [-0.801, -1.895, 15.593], [-8.826, -11.582, 15.621], [-8.887, -6.726, 15.605], [-6.858, -5.482, 15.577], [-10.888, -10.419, 15.59], [-6.804, -10.374, 15.735], [-2.773, -0.7, 15.829], [-2.785, -3.142, 15.812], [-10.13, -11.566, 17.636], [-6.146, -9.108, 17.604], [-10.207, -6.7, 17.586], [-6.097, -4.309, 17.606], [-2.046, -1.932, 17.718], [-4.807, -1.936, 17.671], [-4.817, -11.539, 17.54], [-8.88, -9.106, 17.575], [-4.846, -6.756, 17.503], [-8.807, -4.346, 17.488], [-3.551, -9.176, 17.586], [-7.528, -6.753, 17.614], [-3.517, -4.399, 17.674], [-7.501, -1.899, 17.629], [-7.579, -11.514, 17.713], [-10.86, -10.346, 19.612], [-6.851, -7.941, 19.615], [-2.819, -5.543, 19.629], [-6.827, -3.126, 19.615], [-2.824, -0.714, 19.66], [-6.834, -0.708, 19.64], [-6.841, -10.331, 19.638], [-2.831, -7.945, 19.582], [-6.839, -5.529, 19.583], [-2.822, -3.131, 19.654], [-8.847, -11.549, 19.724], [-4.833, -9.145, 19.645], [-8.848, -6.742, 19.639], [-4.825, -4.327, 19.68], [-0.79, -1.916, 19.706], [-4.84, -1.921, 21.088], [-4.841, -11.538, 21.05], [-8.862, -9.135, 21.051], [-4.84, -6.743, 21.013], [-8.834, -4.343, 21.022], [-10.208, -11.545, 21.8], [-6.185, -9.133, 21.782], [-10.195, -6.745, 21.771], [-6.181, -4.338, 21.769], [-2.166, -1.921, 21.788], [-3.527, -9.139, 22.528], [-7.517, -6.746, 22.526], [-3.513, -4.341, 22.504], [-7.535, -1.915, 22.52], [-7.534, -11.54, 22.538], [-11.556, -11.544, 23.909], [-7.534, -9.142, 23.917], [-3.541, -6.744, 23.876], [-7.54, -4.326, 23.873], [-3.536, -1.92, 23.886], [-5.535, -0.711, 23.961], [-5.536, -10.334, 23.965], [-9.54, -7.947, 23.952], [-5.535, -5.528, 23.941], [-1.521, -3.126, 23.931], [-9.549, -10.346, 23.954], [-5.539, -7.95, 23.987], [-9.542, -5.535, 23.903], [-5.532, -3.132, 23.933], [-1.516, -0.708, 23.941], [-4.855, -1.949, 25.942], [-4.83, -11.491, 25.938], [-8.799, -9.218, 25.939], [-4.86, -6.719, 25.933], [-8.819, -4.353, 25.894], [-3.541, -4.32, 25.968], [-7.539, -1.903, 25.968], [-7.55, -11.58, 26.036], [-3.536, -9.126, 26.013], [-7.541, -6.757, 26.033], [-10.245, -11.533, 25.96], [-6.269, -9.188, 26.033], [-10.251, -6.676, 25.882], [-6.243, -4.327, 25.949], [-2.227, -1.908, 25.905]]}}], "notes_on_the_results": {"notes": ["in cell 1 the two interfaces together are rich in the semiconductor's anions, as the search could choose among a face's endings and add atoms; a real contact with fewer to draw on could have another barrier", "in its cell the two crystals have mixed, so the interface isn't abrupt: the barrier there is that of the mixed layer found, and not of the contact's own crystal and face, and the interface energy includes the heat of that reaction, as far as this thin cell and short search let it go", "the search could add or remove atoms at the chemical potentials given, as if from a reservoir, and the interface energy includes what that gained; had the two crystals been their only source, with pure elements left over, the same cells would give 0.85 J/m², or less if those elements reacted in turn"]}, "run_times": ["structure search with the learned potential PET-MAD (236 atoms): 1,357 s on 16 vCPUs (AMD EPYC).", "r²SCAN relaxation in our DFT code (236 atoms): 341 s on 60 vCPUs (AMD EPYC).", "r²SCAN single point in our DFT code (236 atoms): 795 s on 60 vCPUs (AMD EPYC)."]}